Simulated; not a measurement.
{"material": "AlN with B on 25% of the cation sites, with the dopants in quasi-random arrangement 3, stress-free", "series": ["AlN with 12 B on cation sites, in a cell of 48 formula units, stress-free: the dopants' arrangement changes", "AlN with 12 X on cation sites, in a cell of 48 formula units, with the dopants in quasi-random arrangement 3, stress-free: the element X changes", "AlN with n B on cation sites, in a cell of 48 formula units, with the dopants in quasi-random arrangement 3, stress-free: the number n changes"], "method": "Plane-wave PAW DFT in our DFT code, with static nuclei, in a neutral periodic cell of 48 formula units, Al36B12N48. Structures were searched with the learned potential PET-MAD, which also proposed the steps, and relaxed on r²SCAN+rVV10's forces at the k-point (¼, ¼, ¼). Values in r²SCAN, PBEsol and LDA are each relaxed again in that functional, on its own lattice, and HSE06's are single points on the r²SCAN+rVV10 structures. Energies, gaps and charges are taken on four k-points that include Γ, after a search for lower electronic states, which also tries spin in the main method, and in the others if the gap is narrow. A gap is between the last filled and the first empty level there, a defect's included. The smooth cutoff is centred at 570 eV, or 510 eV in HSE06. The cell's size and c/a are free, and it keeps its hexagonal or cubic shape. The cations are in one fixed quasi-random arrangement. Coordinations are Hoppe's effective ones, with their weighted bond lengths. The layered structure is the wurtzite's own cell, relaxed with each column's mean buckling held at zero, so it needn't be a minimum. Rock salt and zinc blende have a quasi-random arrangement of their own. Two cells' levels are lined up by the mean electrostatic potential at their N atoms. There is no vibrational, surface or interface energy.", "known_errors": ["The checks against measurements give mean differences, for r²SCAN+rVV10 unless another method is named. Our marks were set beforehand. A value's is in brackets, and changes between compositions or stresses have to be within 50% of their size, with 80% going the right way.", "The lattice constant a, against AlScN and GaScN films: 0.8% off on 13 values (mark 1%); the changes are 31% off; 9 of 9 go the right way. This met our marks.", "The ratio c/a, against AlScN, AlBN, GaScN and ZnMgO films: 0.9% off on 20 values (mark 1.5%); the changes are 33% off; 12 of 12 go the right way. This met our marks.", "The HSE06 gap, against AlScN, AlBN, AlYN and ZnMgO films: 12% off on 13 values (mark 10%); the changes are 39% off; 7 of 8 go the right way. This missed our marks.", "The dopant's share past which rock salt is lower than wurtzite, against where it first appears in films: 33% off on 4 values (mark 25%). This missed our marks. It's 49% against 35 to 40% in AlScN, 37% against 58% in ZnMgO, and 19% against 30% in AlCrN.", "Other dopants weren't checked, nor the effects of vacancies or strain.", "VASP's r²SCAN+rVV10 differs by 1% on 7 energies (of 339 meV per formula unit on average).", "In undoped crystals, on 33 energies (of 350 meV per formula unit on average), the differences from the RPA are 3% for r²SCAN+rVV10, 5% for r²SCAN, 9% for PBEsol, 6% for LDA and 4% for HSE06.", "A doped cell's stress-free phases are searched twice, the second time harder. So a lower form may remain.", "Another quasi-random arrangement of the dopants changed 36 energies between phases by 5% on average, and 27 meV per formula unit at most."], "energy_over_the_wurtzite_phase_meV_per_formula_unit": {"layered hexagonal (held flat)": {"r²SCAN+rVV10": 317.5, "r²SCAN": 316.3, "PBEsol": 302.6, "LDA": 314.9, "HSE06": 319.0, "methods_agree_on_the_sign": "yes"}, "rock salt": {"r²SCAN+rVV10": 454.8, "r²SCAN": 475.3, "PBEsol": 398.4, "LDA": 403.5, "HSE06": 455.0, "methods_agree_on_the_sign": "yes"}, "zinc blende": {"r²SCAN+rVV10": 15.8, "r²SCAN": 18.8, "PBEsol": 8.6, "LDA": 7.1, "HSE06": 18.3, "methods_agree_on_the_sign": "yes"}}, "lowest_of_these": {"r²SCAN+rVV10": "wurtzite", "r²SCAN": "wurtzite", "PBEsol": "wurtzite", "LDA": "wurtzite", "HSE06": "wurtzite"}, "changes": {"from": "AlN with B on 25% of the cation sites, stress-free", "the wurtzite phase's own energy, in meV per formula unit": {"r²SCAN+rVV10": 19.2, "r²SCAN": 17.4, "PBEsol": 23.5, "LDA": 24.0, "HSE06": 20.8, "methods_agree_on_the_sign": "yes"}, "the layered hexagonal (held flat) phase's energy over the wurtzite phase's, in meV per formula unit": {"r²SCAN+rVV10": 26.4, "r²SCAN": 28.5, "PBEsol": 22.0, "LDA": 24.0, "HSE06": 25.2, "methods_agree_on_the_sign": "yes"}, "the zinc blende phase's energy over the wurtzite phase's, in meV per formula unit": {"r²SCAN+rVV10": -28.0, "r²SCAN": -25.8, "PBEsol": -32.7, "LDA": -33.3, "HSE06": -30.2, "methods_agree_on_the_sign": "yes"}, "the wurtzite phase's gap, in eV": {"r²SCAN+rVV10": -0.34, "r²SCAN": -0.33, "PBEsol": -0.31, "LDA": -0.3, "HSE06": -0.33, "methods_agree_on_the_sign": "yes"}, "the wurtzite phase's last filled and first empty levels, in eV": {"HSE06": [0.09, -0.23]}}, "phases": {"wurtzite": {"search": "PET-MAD relaxed 67 starts, of which 67 kept this phase, and r²SCAN+rVV10 refined 5.", "r²SCAN+rVV10": {"a_A": 2.999, "c_A": 4.771, "c_over_a": 1.591, "mean_u": 0.3778, "least_and_most_buckling_of_a_column_A": [0.45, 0.82], "volume_per_cation_site_A3": 18.58, "by_element": {"Al": {"coordination": 4.0, "bond_A": 1.871, "bader_charge_e": 2.5}, "B": {"coordination": 3.6, "bond_A": 1.609, "bader_charge_e": 2.21}, "N": {"coordination": 3.4, "bond_A": 1.762, "bader_charge_e": -2.43}}}, "r²SCAN": {"a_A": 3.003, "c_A": 4.776}, "PBEsol": {"a_A": 3.004, "c_A": 4.777}, "LDA": {"a_A": 2.976, "c_A": 4.739}, "gap_eV": {"r²SCAN+rVV10": 4.1, "r²SCAN": 4.12, "PBEsol": 3.47, "LDA": 3.52, "HSE06": 4.86}}, "layered hexagonal (held flat)": {"r²SCAN+rVV10": {"a_A": 3.099, "c_A": 4.503, "c_over_a": 1.453, "mean_u": 0.5, "least_and_most_buckling_of_a_column_A": [0.0, 0.0], "volume_per_cation_site_A3": 18.72, "by_element": {"Al": {"coordination": 3.9, "bond_A": 1.891, "bader_charge_e": 2.51}, "B": {"coordination": 2.9, "bond_A": 1.505, "bader_charge_e": 2.26}, "N": {"coordination": 2.6, "bond_A": 1.683, "bader_charge_e": -2.45}}}, "r²SCAN": {"a_A": 3.1, "c_A": 4.529}, "PBEsol": {"a_A": 3.111, "c_A": 4.485}, "LDA": {"a_A": 3.09, "c_A": 4.433}, "gap_eV": {"r²SCAN+rVV10": 2.98, "r²SCAN": 3.01, "PBEsol": 2.42, "LDA": 2.42, "HSE06": 3.74}, "last_filled_and_first_empty_levels'_shifts_from_the_wurtzite_phase_eV": {"HSE06": [0.34, -0.79]}}, "rock salt": {"search": "PET-MAD relaxed 51 starts, of which 25 kept this phase, and r²SCAN+rVV10 refined 4.", "r²SCAN+rVV10": {"a_A": 4.041, "volume_per_cation_site_A3": 16.5, "by_element": {"Al": {"coordination": 5.5, "bond_A": 2.001, "bader_charge_e": 2.54}, "B": {"coordination": 2.9, "bond_A": 1.489, "bader_charge_e": 2.25}, "N": {"coordination": 2.9, "bond_A": 1.694, "bader_charge_e": -2.47}}}, "r²SCAN": {"a_A": 4.048}, "PBEsol": {"a_A": 4.048}, "LDA": {"a_A": 4.013}, "gap_eV": {"r²SCAN+rVV10": 3.58, "r²SCAN": 3.63, "PBEsol": 2.91, "LDA": 2.9, "HSE06": 4.37}, "last_filled_and_first_empty_levels'_shifts_from_the_wurtzite_phase_eV": {"HSE06": [0.07, -0.42]}}, "zinc blende": {"search": "PET-MAD relaxed 51 starts, of which 51 kept this phase, and r²SCAN+rVV10 refined 2.", "r²SCAN+rVV10": {"a_A": 4.186, "volume_per_cation_site_A3": 18.34, "by_element": {"Al": {"coordination": 4.0, "bond_A": 1.871, "bader_charge_e": 2.49}, "B": {"coordination": 3.9, "bond_A": 1.645, "bader_charge_e": 2.18}, "N": {"coordination": 3.6, "bond_A": 1.782, "bader_charge_e": -2.41}}}, "r²SCAN": {"a_A": 4.19}, "PBEsol": {"a_A": 4.192}, "LDA": {"a_A": 4.16}, "gap_eV": {"r²SCAN+rVV10": 3.65, "r²SCAN": 3.68, "PBEsol": 2.95, "LDA": 3.0, "HSE06": 4.32}, "last_filled_and_first_empty_levels'_shifts_from_the_wurtzite_phase_eV": {"HSE06": [-0.68, -1.23]}}}, "r²SCAN+rVV10_structure_of_the_wurtzite_phase": {"cell_A": [[8.996, 0.0, 0.0], [0.0, 10.388, 0.0], [0.0, 0.0, 9.541]], "fractional_positions": {"Al": "0.0069 0.9883 0.0065; 0.1705 0.2529 0.9996; 0.0031 0.1648 0.2484; 0.1631 0.4318 0.2486; 0.0074 0.9904 0.4958; 0.1703 0.2441 0.5002; 0.9978 0.1649 0.7516; 0.1630 0.4212 0.7485; 0.9854 0.5102 0.0016; 0.9975 0.4999 0.4856; 0.1737 0.7503 0.4701; 0.9914 0.6676 0.7354; 0.1690 0.9061 0.7462; 0.3450 0.9937 0.0030; 0.5077 0.2428 0.0053; 0.3371 0.1616 0.2568; 0.5025 0.4173 0.2431; 0.5035 0.2453 0.4954; 0.3343 0.1608 0.7419; 0.5011 0.4180 0.7568; 0.3359 0.5192 0.0046; 0.5008 0.9147 0.2460; 0.3391 0.5092 0.4941; 0.3284 0.6749 0.7482; 0.5009 0.9123 0.7474; 0.8244 0.2472 0.0093; 0.6597 0.9950 0.4931; 0.8302 0.2506 0.4877; 0.6672 0.1615 0.7541; 0.8265 0.4179 0.7520; 0.8254 0.7433 0.0007; 0.6668 0.6631 0.2478; 0.8460 0.9065 0.2494; 0.6646 0.5096 0.4957; 0.6551 0.6663 0.7493; 0.8285 0.9159 0.7534", "B": "0.2260 0.7777 0.0278; 0.9550 0.6408 0.2650; 0.1902 0.9179 0.2515; 0.3353 0.9904 0.4970; 0.5063 0.7478 0.0091; 0.3502 0.6817 0.2448; 0.4921 0.7595 0.4960; 0.6733 0.9965 0.0098; 0.6687 0.1700 0.2532; 0.8210 0.4155 0.2507; 0.6638 0.4936 0.0099; 0.7885 0.7697 0.5120", "N": "0.0275 0.9853 0.2024; 0.1737 0.2579 0.1949; 0.9997 0.1616 0.4420; 0.1724 0.4153 0.4419; 0.0011 0.9947 0.6945; 0.1661 0.2503 0.6951; 0.9988 0.1639 0.9501; 0.1645 0.4262 0.9470; 0.9721 0.5031 0.2009; 0.2192 0.7730 0.1808; 0.0080 0.6619 0.4055; 0.1897 0.9237 0.4240; 0.9923 0.4975 0.6798; 0.1612 0.7451 0.6680; 0.9831 0.6678 0.9238; 0.1787 0.8979 0.9451; 0.3258 0.9966 0.1949; 0.5177 0.2382 0.2007; 0.3378 0.1429 0.4517; 0.5014 0.4161 0.4372; 0.3317 0.9928 0.6708; 0.5032 0.2502 0.6922; 0.3374 0.1620 0.9390; 0.5134 0.4231 0.9585; 0.3345 0.5285 0.1988; 0.5007 0.7438 0.1766; 0.3611 0.6801 0.4193; 0.4842 0.9081 0.4457; 0.3345 0.5048 0.6945; 0.4932 0.7501 0.6653; 0.3445 0.6953 0.9499; 0.5233 0.9045 0.9537; 0.6765 0.0107 0.1837; 0.8193 0.2564 0.2048; 0.6676 0.1593 0.4178; 0.8243 0.4203 0.4163; 0.6648 0.9993 0.6853; 0.8300 0.2498 0.6870; 0.6676 0.1410 0.9485; 0.8063 0.4212 0.9480; 0.6805 0.4907 0.1820; 0.8490 0.7326 0.1957; 0.6601 0.6911 0.4467; 0.8295 0.8967 0.4462; 0.6636 0.5014 0.6868; 0.8189 0.7524 0.6663; 0.6427 0.6593 0.9520; 0.8174 0.9200 0.9547"}}, "run_times": ["one phase's search with PET-MAD, and its r²SCAN+rVV10 relaxations in our DFT code, 6 runs (96 atoms): 102 to 934 s each on 8 vCPUs (AMD EPYC, Intel Xeon).", "one route's r²SCAN+rVV10 relaxations and elastic bands in our DFT code, with starts and steps from PET-MAD (96 atoms): 3,201 s on 8 vCPUs (AMD EPYC 9755).", "r²SCAN+rVV10 single points in our DFT code, with a search for lower electronic states and Bader charges (96 atoms): 1,113 s on 8 vCPUs (Intel Xeon).", "the phases, bands and saddle relaxed again in r²SCAN, in our DFT code, with steps from PET-MAD (96 atoms): 660 s on 8 vCPUs (Intel Xeon).", "r²SCAN single points in our DFT code, with a search for lower electronic states (96 atoms): 102 s on 8 vCPUs (Intel Xeon).", "the phases, bands and saddle relaxed again in PBEsol, in our DFT code, with steps from PET-MAD (96 atoms): 654 s on 8 vCPUs (AMD EPYC).", "PBEsol single points in our DFT code, with a search for lower electronic states (96 atoms): 58 s on 8 vCPUs (Intel Xeon).", "the phases, bands and saddle relaxed again in LDA, in our DFT code, with steps from PET-MAD (96 atoms): 2,554 s on 8 vCPUs (Intel Xeon).", "LDA single points in our DFT code, with a search for lower electronic states (96 atoms): 58 s on 8 vCPUs (Intel Xeon).", "HSE06 single points in our DFT code, with a search for lower electronic states (96 atoms): 1,414 s on 16 vCPUs (Intel Xeon)."]}